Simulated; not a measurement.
{"formula": "FeNi2Pd6", "space_group": "P-3", "property": "orbital make-up of the electronic states", "method": {"name": "r²SCAN, with Löwdin's projections of the states", "program": "our DFT code", "known_error": "In our tests on 61 crystals, our DFT code and VASP agreed within 0.05 eV on a centre and 1 point on a share nine times in ten, but another choice of orbitals often changes a share by 10 to 60% of itself, and typically moves a centre by 0.1 eV, or by 0.3 for an early metal's d and 0.7 for a metal's p."}, "notes": ["Our DFT code projects the states on free atoms' orbitals, made orthogonal by Löwdin's method, and our own script averages over energy, so counts and shares are approximate.", "A shell's centre is the mean energy of the middle 80% of its filled states, over all its element's atoms, and its marks are the means around their 10% and 90% points. Its count includes its share of the bonds, so a formally empty shell has one too.", "Energies are from the Fermi level, and states are counted down to −12 eV. A shell may have gaps between its marks, so its centre is a mean and needn't be a level. Weight in a distant band can pull a mark far out, and the centre too.", "Densities of states are of both spins, and are converged to about 5%, except beside narrow peaks and in dips. Those at the Fermi level are averaged over about 0.1 eV, so beside a steep edge they take in its tail.", "The rest of the states lies in shells that aren't named, such as most elements' outer s, or in no orbital, as between the atoms. Most metals' empty p shells aren't projected on, so their neighbours' counts and shares take in part of that weight.", "The remaining notes are on the crystal's structure and ground state.", "r²SCAN puts the magnetic metals Cr, Fe and Co too low in energy beside many of their compounds, so one that has been made can seem unstable, most of all where that element is among its competing phases.", "r²SCAN can give a metal moments that are too large, or that the real one lacks, and can choose the wrong order."], "values": {"filled_shells": {"Fe 3d": {"electrons_per_atom": 6.4, "centre_eV": -3.69, "lower_mark_eV": -5.4, "upper_mark_eV": -1.1}, "Ni 3d": {"electrons_per_atom": 8.7, "centre_eV": -2.31, "lower_mark_eV": -4.3, "upper_mark_eV": -0.6}, "Pd 4d": {"electrons_per_atom": 9.3, "centre_eV": -2.9, "lower_mark_eV": -5.0, "upper_mark_eV": -0.9}}, "states_at_the_fermi_level_per_eV_per_atom": 0.67, "mean_states_per_eV_per_atom_in_ranges_from_the_fermi_level": {"−1.5 to 0 eV": 1.43, "−0.3 to 0 eV": 0.68, "0 to 0.3 eV": 0.75, "0 to 1.5 eV": 0.65}, "shares_at_the_fermi_level_percent": {"Ni 3d": 39, "Pd 4d": 38, "Fe 3d": 8, "the rest": 15}, "states_at_the_fermi_level_per_eV_per_atom_of_its_element": {"Fe 3d": 0.49, "Ni 3d": 1.17, "Pd 4d": 0.38}}, "structure": {"cell": {"a": 7.287, "c": 2.73}, "sites": [["Fe", "1a", 0, 0, 0], ["Ni", "2d", "1/3", "2/3", 0.2199], ["Pd", "6g", 0.0418, 0.3565, 0.7414]], "relaxed_in": "r²SCAN", "starting_structure": "a calculated one from the Alexandria database"}, "ground_state": {"method": "r²SCAN", "program": "our DFT code", "energy_above_hull_meV_per_atom": 69, "magnetic_order": "ferromagnetic"}, "notes_on_the_results": {"notes": ["Within 1.5 eV of the Fermi level the density of states, per eV and atom and averaged over about 0.1 eV, is highest (2.30) at −0.90 eV. Within 1.5 eV of the Fermi level it is lowest (0.47) at +1.25 eV.", "The remaining notes are on the crystal's structure and ground state.", "The crystal lies 69 meV per atom above another structure of this formula, one from OQMD in space group Fmmm."]}, "run_times": {"this_property": ["Our DFT code, r²SCAN single point with density of states (9 atoms, 468 k-points, 2,904-point k-mesh for the density of states, spin-polarised): 2.6 min on 16 vCPUs (Intel Xeon)."]}}